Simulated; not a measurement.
{"series": "Core levels after adsorption of compounds of Zr on bare RuAl(110)", "what_changes": "the ligands", "about": "These values are gathered from the members' own records, and the series may have further members that aren't given here. A pair of members is compared in the methods that have both. The methods disagree on it if two put it in opposite orders, each by more than any stated margin, and it's otherwise too close to tell if one is within that margin. Signs are counted likewise. A percentage is null where the mean size is within the margin. Agreement between methods doesn't show that they're right.", "quantities": [{"quantity": "Zr 3d5/2 binding energy from the Fermi level, in eV", "methods_and_checks": ["Plane-wave PAW DFT in VASP 6.6.1, as the difference of total energies with and without a core hole, corrected on a surface for the hole's periodic images. Each functional takes the same structure, which r²SCAN+rVV10 in our DFT code relaxed, mostly from a learned potential's proposal. Each element's binding energies are tied to one measured line, so the functionals' agreement on their size shows little, and it's their changes between members that test them. The runs have a frozen core, and on our test molecules r²SCAN's 2p shifts of Al, Si, P and S were on average 6 to 7% larger than all-electron PySCF's, by up to 0.6 eV, and some metals' were off by as large a share or more. A small shift whose initial- and final-state parts nearly cancel can be off by a larger one. A member with unlike atoms of an element gives the sort that its note names. Unless the quantity names an element, that atom can be of another element from one member to the next, as the one that binds comes first. Outside metals each face has its own zero, its vacuum level, so a change of binding energy between faces includes that of their potentials, and spectra wouldn't show it as it stands. Members can differ in their site and coverage, and their own records have the known errors."], "members": [{"member": "ZrCl4", "note": "3d5/2 of Zr in ZrCl4, bonded to 4 Cl, and to Ru of the surface; its sort is unchecked against measurements", "r²SCAN": 180.2, "RPBE": 180.1, "PBEsol": 180.04}, {"member": "Zr(NMe2)4", "note": "3d5/2 of Zr in Zr(NMe2)4, bonded to 4 N, and to Al of the surface; its sort is unchecked against measurements", "r²SCAN": 180.02, "RPBE": 179.91, "PBEsol": 179.8}, {"member": "ZrCp(NMe2)3", "note": "3d5/2 of Zr in ZrCp(NMe2)3, bonded to 3 N and 5 C; its own record has a doubt; its sort is unchecked against measurements", "r²SCAN": 180.36, "RPBE": 180.24, "PBEsol": 180.15}], "agreement": {"margin": 0.1, "all methods": {"on_each_member's_sign": {"agree": 3, "disagree": 0}, "on_each_pair's_order": {"agree": 3, "disagree": 0}}, "RPBE against r²SCAN": {"on_each_member's_sign": {"agree": 3, "disagree": 0}, "on_each_pair's_order": {"agree": 3, "disagree": 0}, "mean_difference": -0.11, "mean_absolute_difference_as_percent_of_the_mean_size": 0.1, "mean_absolute_difference_in_changes_between_members_as_percent_of_their_mean_size": 5.9}, "PBEsol against r²SCAN": {"on_each_member's_sign": {"agree": 3, "disagree": 0}, "on_each_pair's_order": {"agree": 3, "disagree": 0}, "mean_difference": -0.197, "mean_absolute_difference_as_percent_of_the_mean_size": 0.1, "mean_absolute_difference_in_changes_between_members_as_percent_of_their_mean_size": 17.6}}}, {"quantity": "shift of the named atom's line from the free molecule's, in eV", "methods_and_checks": ["Plane-wave PAW DFT in VASP 6.6.1, as the difference of total energies with and without a core hole, corrected on a surface for the hole's periodic images. Each functional takes the same structure, which r²SCAN+rVV10 in our DFT code relaxed, mostly from a learned potential's proposal. Each element's binding energies are tied to one measured line, so the functionals' agreement on their size shows little, and it's their changes between members that test them. The runs have a frozen core, and on our test molecules r²SCAN's 2p shifts of Al, Si, P and S were on average 6 to 7% larger than all-electron PySCF's, by up to 0.6 eV, and some metals' were off by as large a share or more. A small shift whose initial- and final-state parts nearly cancel can be off by a larger one. A member with unlike atoms of an element gives the sort that its note names. Unless the quantity names an element, that atom can be of another element from one member to the next, as the one that binds comes first. Outside metals each face has its own zero, its vacuum level, so a change of binding energy between faces includes that of their potentials, and spectra wouldn't show it as it stands. Members can differ in their site and coverage, and their own records have the known errors."], "members": [{"member": "ZrCl4", "note": "3d5/2 of Zr in ZrCl4, bonded to 4 Cl, and to Ru of the surface; counted from free ZrCl4's Zr bonded to 4 Cl; its sort is unchecked against measurements", "r²SCAN": -4.4, "RPBE": -4.32, "PBEsol": -4.12}, {"member": "Zr(NMe2)4", "note": "3d5/2 of Zr in Zr(NMe2)4, bonded to 4 N, and to Al of the surface; counted from free Zr(NMe2)4's Zr bonded to 4 N; its sort is unchecked against measurements", "r²SCAN": -0.45, "RPBE": -0.54, "PBEsol": -0.33}, {"member": "ZrCp(NMe2)3", "note": "3d5/2 of Zr in ZrCp(NMe2)3, bonded to 3 N and 5 C; counted from free ZrCp(NMe2)3's Zr bonded to 3 N and 5 C; its own record has a doubt; its sort is unchecked against measurements", "r²SCAN": -0.35, "RPBE": -0.44, "PBEsol": -0.24}], "agreement": {"margin": 0.1, "all methods": {"on_each_member's_sign": {"agree": 3, "disagree": 0}, "on_each_pair's_order": {"agree": 2, "disagree": 0, "too_close_to_tell": 1}}, "RPBE against r²SCAN": {"on_each_member's_sign": {"agree": 3, "disagree": 0}, "on_each_pair's_order": {"agree": 2, "disagree": 0, "too_close_to_tell": 1}, "mean_difference": -0.0333, "mean_absolute_difference_as_percent_of_the_mean_size": 5.0, "mean_absolute_difference_in_changes_between_members_as_percent_of_their_mean_size": 4.2}, "PBEsol against r²SCAN": {"on_each_member's_sign": {"agree": 3, "disagree": 0}, "on_each_pair's_order": {"agree": 2, "disagree": 0, "too_close_to_tell": 1}, "mean_difference": 0.17, "mean_absolute_difference_as_percent_of_the_mean_size": 9.8, "mean_absolute_difference_in_changes_between_members_as_percent_of_their_mean_size": 4.2}}}, {"quantity": "shift from the substrate's own line, of a surface atom that the species has changed, in eV", "methods_and_checks": ["Plane-wave PAW DFT in VASP 6.6.1, as the difference of total energies with and without a core hole, corrected on a surface for the hole's periodic images. Each functional takes the same structure, which r²SCAN+rVV10 in our DFT code relaxed, mostly from a learned potential's proposal. Each element's binding energies are tied to one measured line, so the functionals' agreement on their size shows little, and it's their changes between members that test them. The runs have a frozen core, and on our test molecules r²SCAN's 2p shifts of Al, Si, P and S were on average 6 to 7% larger than all-electron PySCF's, by up to 0.6 eV, and some metals' were off by as large a share or more. A small shift whose initial- and final-state parts nearly cancel can be off by a larger one. A member with unlike atoms of an element gives the sort that its note names. Unless the quantity names an element, that atom can be of another element from one member to the next, as the one that binds comes first. Outside metals each face has its own zero, its vacuum level, so a change of binding energy between faces includes that of their potentials, and spectra wouldn't show it as it stands. Members can differ in their site and coverage, and their own records have the known errors."], "members": [{"member": "ZrCl4", "note": "3d5/2 of surface Ru bonded to 6 Al and 4 Ru, and to Zr of the species; its sort is unchecked against measurements", "r²SCAN": 0.27, "RPBE": 0.27, "PBEsol": 0.24}, {"member": "Zr(NMe2)4", "note": "3d5/2 of surface Ru bonded to 6 Al and 4 Ru, and to N of the species; its sort is unchecked against measurements", "r²SCAN": 0.33, "RPBE": 0.3, "PBEsol": 0.3}, {"member": "ZrCp(NMe2)3", "note": "3d5/2 of surface Ru bonded to 6 Al and 4 Ru, and to N of the species; its own record has a doubt; its sort is unchecked against measurements", "r²SCAN": 0.3, "RPBE": 0.28, "PBEsol": 0.29}], "agreement": {"margin": 0.1, "all methods": {"on_each_member's_sign": {"agree": 3, "disagree": 0}, "on_each_pair's_order": {"agree": 0, "disagree": 0, "too_close_to_tell": 3}}, "RPBE against r²SCAN": {"on_each_member's_sign": {"agree": 3, "disagree": 0}, "on_each_pair's_order": {"agree": 0, "disagree": 0, "too_close_to_tell": 3}, "mean_difference": -0.0167, "mean_absolute_difference_as_percent_of_the_mean_size": 5.6, "mean_absolute_difference_in_changes_between_members_as_percent_of_their_mean_size": null}, "PBEsol against r²SCAN": {"on_each_member's_sign": {"agree": 3, "disagree": 0}, "on_each_pair's_order": {"agree": 0, "disagree": 0, "too_close_to_tell": 3}, "mean_difference": -0.0233, "mean_absolute_difference_as_percent_of_the_mean_size": 7.8, "mean_absolute_difference_in_changes_between_members_as_percent_of_their_mean_size": null}}}, {"quantity": "N 1s binding energy from the Fermi level, in eV", "methods_and_checks": ["Plane-wave PAW DFT in VASP 6.6.1, as the difference of total energies with and without a core hole, corrected on a surface for the hole's periodic images. Each functional takes the same structure, which r²SCAN+rVV10 in our DFT code relaxed, mostly from a learned potential's proposal. Each element's binding energies are tied to one measured line, so the functionals' agreement on their size shows little, and it's their changes between members that test them. The runs have a frozen core, and on our test molecules r²SCAN's 2p shifts of Al, Si, P and S were on average 6 to 7% larger than all-electron PySCF's, by up to 0.6 eV, and some metals' were off by as large a share or more. A small shift whose initial- and final-state parts nearly cancel can be off by a larger one. A member with unlike atoms of an element gives the sort that its note names. Unless the quantity names an element, that atom can be of another element from one member to the next, as the one that binds comes first. Outside metals each face has its own zero, its vacuum level, so a change of binding energy between faces includes that of their potentials, and spectra wouldn't show it as it stands. Members can differ in their site and coverage, and their own records have the known errors."], "members": [{"member": "Zr(NMe2)4", "note": "1s of N in Zr(NMe2)4, bonded to 2 C and Zr, and to Ru of the surface; its sort is unchecked against measurements", "r²SCAN": 398.43, "RPBE": 398.49, "PBEsol": 398.65}, {"member": "ZrCp(NMe2)3", "note": "1s of N in ZrCp(NMe2)3, bonded to 2 C and Zr, and to Al of the surface; its own record has a doubt; its sort is unchecked against measurements", "r²SCAN": 398.42, "RPBE": 398.43, "PBEsol": 398.56}], "agreement": {"margin": 0.1, "all methods": {"on_each_member's_sign": {"agree": 2, "disagree": 0}, "on_each_pair's_order": {"agree": 0, "disagree": 0, "too_close_to_tell": 1}}, "RPBE against r²SCAN": {"on_each_member's_sign": {"agree": 2, "disagree": 0}, "on_each_pair's_order": {"agree": 0, "disagree": 0, "too_close_to_tell": 1}, "mean_difference": 0.035, "mean_absolute_difference_as_percent_of_the_mean_size": 0.0, "mean_absolute_difference_in_changes_between_members_as_percent_of_their_mean_size": null}, "PBEsol against r²SCAN": {"on_each_member's_sign": {"agree": 2, "disagree": 0}, "on_each_pair's_order": {"agree": 0, "disagree": 0, "too_close_to_tell": 1}, "mean_difference": 0.18, "mean_absolute_difference_as_percent_of_the_mean_size": 0.0, "mean_absolute_difference_in_changes_between_members_as_percent_of_their_mean_size": null}}}, {"quantity": "C 1s binding energy from the Fermi level, in eV", "methods_and_checks": ["Plane-wave PAW DFT in VASP 6.6.1, as the difference of total energies with and without a core hole, corrected on a surface for the hole's periodic images. Each functional takes the same structure, which r²SCAN+rVV10 in our DFT code relaxed, mostly from a learned potential's proposal. Each element's binding energies are tied to one measured line, so the functionals' agreement on their size shows little, and it's their changes between members that test them. The runs have a frozen core, and on our test molecules r²SCAN's 2p shifts of Al, Si, P and S were on average 6 to 7% larger than all-electron PySCF's, by up to 0.6 eV, and some metals' were off by as large a share or more. A small shift whose initial- and final-state parts nearly cancel can be off by a larger one. A member with unlike atoms of an element gives the sort that its note names. Unless the quantity names an element, that atom can be of another element from one member to the next, as the one that binds comes first. Outside metals each face has its own zero, its vacuum level, so a change of binding energy between faces includes that of their potentials, and spectra wouldn't show it as it stands. Members can differ in their site and coverage, and their own records have the known errors."], "members": [{"member": "Zr(NMe2)4", "note": "1s of C in Zr(NMe2)4, bonded to 3 H and N; its sort is unchecked against measurements", "r²SCAN": 285.47, "RPBE": 285.44, "PBEsol": 285.42}, {"member": "ZrCp(NMe2)3", "note": "1s of C in ZrCp(NMe2)3, bonded to 3 H and N; its own record has a doubt; its sort is unchecked against measurements", "r²SCAN": 285.53, "RPBE": 285.47, "PBEsol": 285.45}], "agreement": {"margin": 0.1, "all methods": {"on_each_member's_sign": {"agree": 2, "disagree": 0}, "on_each_pair's_order": {"agree": 0, "disagree": 0, "too_close_to_tell": 1}}, "RPBE against r²SCAN": {"on_each_member's_sign": {"agree": 2, "disagree": 0}, "on_each_pair's_order": {"agree": 0, "disagree": 0, "too_close_to_tell": 1}, "mean_difference": -0.045, "mean_absolute_difference_as_percent_of_the_mean_size": 0.0, "mean_absolute_difference_in_changes_between_members_as_percent_of_their_mean_size": null}, "PBEsol against r²SCAN": {"on_each_member's_sign": {"agree": 2, "disagree": 0}, "on_each_pair's_order": {"agree": 0, "disagree": 0, "too_close_to_tell": 1}, "mean_difference": -0.065, "mean_absolute_difference_as_percent_of_the_mean_size": 0.0, "mean_absolute_difference_in_changes_between_members_as_percent_of_their_mean_size": null}}}]}